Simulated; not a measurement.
{"film": "amorphous In–Ga–Zn oxide (In:Ga:Zn = 2:1:1)", "defect": "one added H", "method": "Plane-wave PAW DFT in VASP 6.6.1, with the potentials In_d, Ga_d_GW, Zn, O and H, at 450 eV, in a periodic amorphous cell of about 72 metal atoms, made self-consistent at the one k-point (¼, ¼, ¼). Each run begins with a rough one in PBEsol, which in a charged cell gives a BRMIX warning, as it starts from neutral atoms. Every run is a single point at a structure that r²SCAN relaxed in our DFT code, in a cell that a learned potential had quenched. A defect's structure is a minimum from a search about one site. It needn't be the lowest there, nor its charge the stable one. The cell has one defect for about 100 O, and a uniform background cancels any charge. Its O are matched to the perfect film's by the least movement, which also names any vacant site, and a distance from the defect is from the nearest of that site and its H. The O K edge is the absorption of X-rays by one O's 1s electron, in the dipole approximation, as the mean of three polarisations. The cell is made self-consistent, without spin, with a whole 1s electron or half of one taken from that O and from the cell, in the meta-GGA r²SCAN or LAK. With that density held, the empty levels are found at four special k-points. A line's energy is its level, plus the cost in total energy of the whole hole in the same functional, plus one constant for each method, which puts crystalline ZnO's highest peak at 537.6 eV, the median of seven published spectra, which span 1.1 eV. Lines are Gaussians, 1 eV wide at half height, and there are no vibrations or excitations of a second electron. Everything is for 528 to 548 eV. The edge is where the cross-section first reaches 0.25 Mb, the mean energy is weighted by it, and a peak is a maximum that stands out by 3% of the highest. An initial-state shift is the depth of r²SCAN's 1s level with no hole, less the mean in the perfect cell. For that, the levels of the half of the atoms that lie furthest from the defect are aligned with the perfect cell's. The O is the hydroxyl's, or at a vacancy the one within 4 Å whose level the vacancy changes most, up or down. It's compared with the O at the same site of the perfect film. A film's spectrum would be the mean over all its O. The initial-state shifts aren't corrected for the charged defect's periodic images or background. In, Ga and Zn count as bonded to O within 2.65, 2.35 and 2.5 Å, and to H within 2.45, 2.2 and 2.25, and H to O within 1.3. Sites with no such form, which can be most of them, give no value. Two sites that lead to one form count once, and a quantity is over those that have it in all its methods.", "film's_making": "The film is modelled by 8 cubic, periodic and stoichiometric cells of 171 atoms, with no surface and no hydrogen of their own. A learned potential cooled each from a melt, at 10 K/ps from 1,900 to 700 K, at no pressure. r²SCAN relaxed the cells to zero pressure, though a cube keeps a shear stress of about 1 GPa, and aged them: it put a vacancy (neutral, and +2) or a proton at each O, or a hydride beside each metal atom, relaxed, undid that and relaxed again, and kept any form that was over 0.04 eV lower with no O–O or metal–metal bond. A wider search can still find lower ones. A sputtered or ALD film isn't made so, and its structure may differ.", "known_errors": "At three sites in r²SCAN with a whole hole, a 3×3×3 mesh in place of the four k-points changed the cross-section by 1% on average, and moved the edge and peaks by at most 0.1 eV, though a faint peak can come or go. No larger cell was tried, and no second code has repeated a spectrum.", "lab_check": "Six measured peaks of crystalline β-Ga₂O₃, In₂O₃ and Mg(OH)₂ were compared with our nearest ones. On the scale that we had fixed beforehand, from the highest peaks of ZnO and MgO, r²SCAN's with a whole hole were 1.0 eV off on average, or 30% of the peaks' spacing, which misses our bar of 15%. That matched different peaks of MgO, so after seeing the spectra we set the scale here on ZnO alone. On it the miss is 0.5 eV (15%) with a whole hole in either functional, which is no fresh test. Half a hole does as well on the oxides, but gives no separate first peak in the hydroxide. The heights weren't checked, and we found no measured spectrum of a film like these or of a defect.", "summary_of": "O K edges", "density_g/cm³": 6.1, "cells": 8, "the change from the perfect film in the edge of a hydroxyl's O at charge +1, in eV": {"values": 33, "how_many_of_those_are_of_a_form_that": {"leaves a lasting rearrangement of the film": 7, "relaxes to another structure in HSE06": 1, "lies over another that a wider search found at its site": 4}, "mean": {"r²SCAN, whole hole": 1.87, "r²SCAN, half a hole": 2.05, "LAK, whole hole": 1.94}, "standard_deviation": {"r²SCAN, whole hole": 0.3, "r²SCAN, half a hole": 0.37, "LAK, whole hole": 0.3}, "least": {"r²SCAN, whole hole": 1.0, "r²SCAN, half a hole": 0.96, "LAK, whole hole": 1.07}, "most": {"r²SCAN, whole hole": 2.58, "r²SCAN, half a hole": 2.84, "LAK, whole hole": 2.71}, "mean_by_the_atom's_neighbours,_or_for_a_hydroxyl's_H_by_its_O's": {"In2Zn (7 values)": {"r²SCAN, whole hole": 1.66, "r²SCAN, half a hole": 1.84, "LAK, whole hole": 1.72}, "In3 (8 values)": {"r²SCAN, whole hole": 2.04, "r²SCAN, half a hole": 2.17, "LAK, whole hole": 2.09}, "InGaZn (4 values)": {"r²SCAN, whole hole": 1.89, "r²SCAN, half a hole": 2.09, "LAK, whole hole": 2.0}, "InZn2 (3 values)": {"r²SCAN, whole hole": 1.79, "r²SCAN, half a hole": 2.01, "LAK, whole hole": 1.9}}}, "the change from the perfect film in the mean energy of a hydroxyl's O at charge +1, in eV": {"values": 33, "how_many_of_those_are_of_a_form_that": {"leaves a lasting rearrangement of the film": 7, "relaxes to another structure in HSE06": 1, "lies over another that a wider search found at its site": 4}, "mean": {"r²SCAN, whole hole": 0.97, "r²SCAN, half a hole": 1.42, "LAK, whole hole": 0.99}, "standard_deviation": {"r²SCAN, whole hole": 0.18, "r²SCAN, half a hole": 0.2, "LAK, whole hole": 0.19}, "least": {"r²SCAN, whole hole": 0.59, "r²SCAN, half a hole": 0.98, "LAK, whole hole": 0.57}, "most": {"r²SCAN, whole hole": 1.31, "r²SCAN, half a hole": 1.77, "LAK, whole hole": 1.32}, "mean_by_the_atom's_neighbours,_or_for_a_hydroxyl's_H_by_its_O's": {"In2Zn (7 values)": {"r²SCAN, whole hole": 1.05, "r²SCAN, half a hole": 1.5, "LAK, whole hole": 1.07}, "In3 (8 values)": {"r²SCAN, whole hole": 0.9, "r²SCAN, half a hole": 1.39, "LAK, whole hole": 0.92}, "InGaZn (4 values)": {"r²SCAN, whole hole": 1.04, "r²SCAN, half a hole": 1.43, "LAK, whole hole": 1.08}, "InZn2 (3 values)": {"r²SCAN, whole hole": 1.03, "r²SCAN, half a hole": 1.42, "LAK, whole hole": 1.07}}}, "the edge of a hydroxyl's O at charge +1, in eV": {"values": 33, "how_many_of_those_are_of_a_form_that": {"leaves a lasting rearrangement of the film": 7, "relaxes to another structure in HSE06": 1, "lies over another that a wider search found at its site": 4}, "mean": {"r²SCAN, whole hole": 533.49, "r²SCAN, half a hole": 533.58, "LAK, whole hole": 533.51}, "standard_deviation": {"r²SCAN, whole hole": 0.44, "r²SCAN, half a hole": 0.57, "LAK, whole hole": 0.45}, "least": {"r²SCAN, whole hole": 532.72, "r²SCAN, half a hole": 532.63, "LAK, whole hole": 532.74}, "most": {"r²SCAN, whole hole": 534.55, "r²SCAN, half a hole": 535.06, "LAK, whole hole": 534.51}, "mean_by_the_atom's_neighbours,_or_for_a_hydroxyl's_H_by_its_O's": {"In2Zn (7 values)": {"r²SCAN, whole hole": 533.16, "r²SCAN, half a hole": 533.14, "LAK, whole hole": 533.18}, "In3 (8 values)": {"r²SCAN, whole hole": 533.27, "r²SCAN, half a hole": 533.33, "LAK, whole hole": 533.27}, "InGaZn (4 values)": {"r²SCAN, whole hole": 533.68, "r²SCAN, half a hole": 533.78, "LAK, whole hole": 533.77}, "InZn2 (3 values)": {"r²SCAN, whole hole": 533.7, "r²SCAN, half a hole": 533.82, "LAK, whole hole": 533.72}}}, "the mean energy of a hydroxyl's O at charge +1, in eV": {"values": 33, "how_many_of_those_are_of_a_form_that": {"leaves a lasting rearrangement of the film": 7, "relaxes to another structure in HSE06": 1, "lies over another that a wider search found at its site": 4}, "mean": {"r²SCAN, whole hole": 539.36, "r²SCAN, half a hole": 540.03, "LAK, whole hole": 539.35}, "standard_deviation": {"r²SCAN, whole hole": 0.31, "r²SCAN, half a hole": 0.35, "LAK, whole hole": 0.33}, "least": {"r²SCAN, whole hole": 538.77, "r²SCAN, half a hole": 539.36, "LAK, whole hole": 538.74}, "most": {"r²SCAN, whole hole": 540.12, "r²SCAN, half a hole": 540.95, "LAK, whole hole": 540.15}, "mean_by_the_atom's_neighbours,_or_for_a_hydroxyl's_H_by_its_O's": {"In2Zn (7 values)": {"r²SCAN, whole hole": 539.24, "r²SCAN, half a hole": 539.87, "LAK, whole hole": 539.23}, "In3 (8 values)": {"r²SCAN, whole hole": 539.19, "r²SCAN, half a hole": 539.82, "LAK, whole hole": 539.17}, "InGaZn (4 values)": {"r²SCAN, whole hole": 539.62, "r²SCAN, half a hole": 540.28, "LAK, whole hole": 539.65}, "InZn2 (3 values)": {"r²SCAN, whole hole": 539.35, "r²SCAN, half a hole": 540.05, "LAK, whole hole": 539.34}}}}